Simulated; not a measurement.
{"material": "Fddd TiGe₂(111) on P4₂/mnm RuO₂(110)", "family": "joints between two conductors", "design": {"substrate": "RuO2", "film": "TiGe2", "fit": 1}, "method": "One abrupt interface between two stoichiometric slabs in vacuum, at 0 K, with the film strained to the substrate. Indices are on the axes of each space group's standard setting. Each crystal was relaxed beforehand in r²SCAN+rVV10 in VASP. The learned potential PET-MAD ranked its faces and endings, and with D3 chose the arrangement, and but for magnetic metals and some other magnets set the film's thinning and inner displacements and each slab's far face, which DFT holds as they are. r²SCAN+rVV10 in our DFT code (PAW, 480 eV, dipole correction) relaxed up to 6 Å on each side of the interface, and the same atoms of each slab alone, for up to three pairs of endings. The values are those of the pair with the highest work of separation less the cost of its two cuts, which is the potential's less what the bare slabs gain in DFT.", "check_against_measurements": {"summary": "The works were compared with published values for 30 pairs. The 6 pairs of solid elements, whose values rest on estimated surface energies, were 0.27 J/m² off (root mean square), but the 24 of a metal on a carbide, nitride or boride, mostly measured as liquid drops and then raised by 28% (the median by which the solid metals' calculated surface energies exceed their liquids' measured surface tensions), were 1.3 J/m² too high on average, and their differences hardly beat predicting none (1.15 against 1.26 J/m²). The work functions of 41 faces, nearly all of elements, were 0.31 eV off, and 0.11 eV too low on average. Works between other compounds, and the distance, are unchecked. About a fifth of the library was added after this comparison: most of its magnets, ordered alloys and semimetals, every crystal of over 24 atoms, and those with Pr, Nd or a noble gas.", "properties": {"work of separation": {"bar": "missed, with an error in a change of 1.18 J/m², against a bar of 0.45 and 1.44 for predicting no change", "least_change_taken_as_resolved": "1.45 J/m²"}, "contact potential": {"bar": "missed, with an error in a change of 0.41 eV, against a bar of 0.30 and 0.82 for predicting no change", "least_change_taken_as_resolved": "0.45 eV"}}}, "warnings": ["Nothing tests how far the two crystals would react in time, or whether this interface could be grown. Other faces, endings or oxygen contents can give very different values."], "caution": "Some of these results are doubtful; see the notes after them.", "substrate": {"formula": "RuO2", "space_group": "P4_2/mnm", "lattice_lengths_A": [4.469, 4.469, 3.11], "face": "(110)", "cells_in_the_ending": 1, "outer_planes_before_relaxing": "O, Ru₂O₂ at 1.2 Å, O at 2.5 Å", "on_the_relaxed_bare_face": "each element's outermost atom lies at a depth of 0.0 Å for O and 1.1 Å for Ru", "bare_work_function_eV": 5.49}, "film": {"formula": "TiGe2", "space_group": "Fddd", "lattice_lengths_A": [5.016, 8.589, 8.74], "face": "(111)", "cells_in_the_ending": 1, "outer_planes_before_relaxing": "Ge, Ge at 1.0 Å, Ti at 1.3 Å, Ti at 2.3 Å", "on_the_relaxed_bare_face": "each element's outermost atom lies at a depth of 0.0 Å for Ge and 1.1 Å for Ti", "note": "The lattice lengths are the unstrained crystal's, and the bare levels the strained film's.", "bare_work_function_eV": 4.44}, "fit": "4 cells of TiGe₂(111) on 5 of RuO₂(110), with [01-1] along [1-10], in 98.3 Å² and 192 atoms; the film is strained by +3.2% and −1.9% in the plane and +0.0% along its normal", "values": {"work_of_separation_J_per_m2": 2.2, "shortest_distance_across_A": 1.82, "contact_potential_eV": -1.05}, "standard_errors": {}, "definitions": {"work_of_separation_J_per_m2": "The energy to part the interface into two relaxed slabs, with the film still strained.", "shortest_distance_across_A": "The shortest distance between an atom of the substrate and one of the film.", "contact_potential_eV": "The film's work function less the substrate's, on the bare faces that join."}, "search": ["the learned potential PET-MAD, with D3's dispersion, relaxed 32 placings, and has a work of separation of 2.33 J/m² for this one", "RuO₂ ends, before relaxing and in one cell of its face, in O, Ru₂O₂ at 1.2 Å, O at 2.5 Å", "TiGe₂ ends, before relaxing and in one cell of its face, in Ge, Ge at 1.0 Å, Ti at 1.3 Å, Ti at 2.3 Å"], "other_endings": [], "bonding": "shortest distance across 1.82 Å (Ti–O, the film's atom first); contacts within 1.17 times their covalent radii and 0.7 Å of both atoms' shortest: Ti–O 6.1 per nm² at 1.82–2.02 Å, Ge–O 5.1 per nm² at 1.89–2.17 Å, Ge–Ru 3.1 per nm² at 2.40–2.49 Å, Ti–Ru 1.0 per nm² at 2.44 Å", "structure": {"cell_A": [[0.0, 6.32, 0.0], [-15.551, 0.0, 0.0], [0.0, 0.0, 38.4]], "symbols": "O Ru Ru O O O O Ru Ru O O O O Ru Ru O O O O Ru Ru O O O O Ru Ru O O O O Ru Ru O O O O Ru Ru O O O O Ru Ru O O O O Ru Ru O O O O Ru Ru O O O O Ru Ru O O O O Ru Ru O O O O Ru Ru O O O O Ru Ru O O O O Ru Ru O O O O Ru Ru O O O O Ru Ru O O O O Ru Ru O O O O Ru Ru O O O O Ru Ru O O O Ge Ge Ti Ti Ge Ge Ge Ge Ti Ti Ge Ge Ge Ge Ti Ti Ge Ge Ge Ge Ti Ti Ge Ge Ge Ge Ti Ti Ge Ge Ge Ge Ti Ti Ge Ge Ge Ge Ti Ti Ge Ge Ge Ge Ti Ti Ge Ge Ge Ge Ti Ti Ge Ge Ge Ge Ti Ti Ge Ge Ge Ge Ti Ti Ge Ge Ge Ge Ti Ti Ge Ge", "substrate_atoms": 120, "positions_from_the_learned_potential_A": [[-12.45, 0.0, 7.31], [-12.44, 3.16, 8.58], [-10.89, 0.0, 8.4], [-10.88, 1.96, 8.44], [-10.88, 4.36, 8.44], [-12.44, 0.0, 9.69], [-12.44, 3.16, 10.45], [-12.44, 0.0, 11.63], [-10.89, 3.16, 11.66], [-10.88, 5.1, 11.65], [-10.88, 1.22, 11.65], [-12.44, 3.16, 12.88], [-12.44, 0.0, 13.58], [-12.43, 3.16, 14.81], [-10.88, 0.01, 14.81], [-10.88, 1.94, 14.79], [-10.88, 4.39, 14.82], [-12.45, 0.04, 16.01], [-12.4, 3.11, 16.74], [-12.41, 6.23, 17.88], [-10.91, 3.11, 18.0], [-10.9, 5.03, 17.89], [-10.94, 1.18, 18.06], [-12.44, 3.35, 19.41], [-9.34, 0.0, 7.31], [-9.33, 3.16, 8.58], [-7.78, 0.0, 8.4], [-7.77, 1.96, 8.44], [-7.77, 4.36, 8.44], [-9.33, 0.0, 9.69], [-9.33, 3.16, 10.45], [-9.33, 0.0, 11.63], [-7.78, 3.16, 11.66], [-7.77, 5.1, 11.65], [-7.77, 1.22, 11.65], [-9.33, 3.16, 12.88], [-9.33, 0.0, 13.58], [-9.33, 3.16, 14.82], [-7.78, 0.0, 14.81], [-7.78, 1.94, 14.79], [-7.78, 4.38, 14.83], [-9.32, 0.03, 16.03], [-9.36, 3.1, 16.77], [-9.38, 6.27, 18.04], [-7.79, 3.19, 17.94], [-7.81, 5.08, 18.0], [-7.76, 1.18, 18.08], [-9.32, 2.99, 19.44], [-6.22, 0.0, 7.31], [-6.22, 3.16, 8.58], [-4.67, 0.0, 8.4], [-4.66, 1.96, 8.44], [-4.66, 4.36, 8.44], [-6.22, 0.0, 9.69], [-6.22, 3.16, 10.45], [-6.22, 0.0, 11.63], [-4.67, 3.16, 11.66], [-4.66, 5.1, 11.65], [-4.66, 1.22, 11.65], [-6.22, 3.16, 12.88], [-6.22, 0.0, 13.58], [-6.23, 3.15, 14.8], [-4.66, 6.31, 14.81], [-4.67, 1.93, 14.79], [-4.66, 4.37, 14.83], [-6.23, 6.32, 15.99], [-6.26, 3.06, 16.72], [-6.2, 6.2, 17.95], [-4.71, 2.98, 17.91], [-4.72, 4.91, 17.81], [-4.63, 1.06, 18.05], [-6.3, 2.98, 19.57], [-3.11, 0.0, 7.31], [-3.11, 3.16, 8.58], [-1.56, 0.0, 8.4], [-1.55, 1.96, 8.44], [-1.55, 4.36, 8.44], [-3.11, 0.0, 9.69], [-3.11, 3.16, 10.45], [-3.11, 0.0, 11.63], [-1.56, 3.16, 11.66], [-1.55, 5.1, 11.65], [-1.55, 1.22, 11.65], [-3.11, 3.16, 12.88], [-3.11, 0.0, 13.58], [-3.11, 3.14, 14.82], [-1.55, 6.32, 14.86], [-1.55, 1.93, 14.81], [-1.55, 4.37, 14.86], [-3.08, 0.02, 16.06], [-3.12, 3.0, 16.76], [-3.14, 6.09, 18.07], [-1.54, 3.02, 17.95], [-1.53, 4.91, 17.9], [-1.61, 1.07, 18.43], [-3.13, 3.08, 19.22], [-0.0, 0.0, 7.31], [-15.55, 3.16, 8.58], [-14.0, 0.0, 8.4], [-14.0, 1.96, 8.44], [-13.99, 4.36, 8.44], [-15.55, 0.0, 9.69], [-0.0, 3.16, 10.45], [-15.55, 0.0, 11.63], [-14.0, 3.16, 11.66], [-13.99, 5.1, 11.65], [-13.99, 1.22, 11.65], [0.0, 3.16, 12.88], [0.0, 0.0, 13.58], [-15.55, 3.15, 14.82], [-14.02, 0.01, 14.83], [-13.99, 1.94, 14.8], [-14.0, 4.38, 14.85], [-0.02, 0.04, 16.12], [-15.51, 3.01, 16.76], [-15.55, 6.13, 18.15], [-13.94, 3.16, 17.92], [-13.95, 5.04, 17.89], [-13.95, 1.17, 18.32], [-15.49, 3.04, 19.35], [-6.34, 5.27, 31.09], [-6.16, 2.64, 30.44], [-8.47, 3.82, 30.04], [-7.69, 0.72, 29.15], [-6.15, 4.89, 28.65], [-9.24, 4.96, 27.84], [-7.71, 2.83, 27.51], [-6.91, 6.04, 26.49], [-5.38, 3.9, 26.22], [-8.44, 3.86, 25.22], [-6.87, 1.82, 24.93], [-6.03, 4.93, 23.96], [-8.39, 6.07, 23.74], [-7.64, 2.86, 22.66], [-9.95, 3.91, 22.34], [-5.56, 3.64, 21.23], [-7.83, 5.35, 21.46], [-5.83, 6.16, 20.3], [-10.23, 2.11, 31.09], [-10.05, 5.8, 30.44], [-12.36, 0.66, 30.04], [-11.57, 3.88, 29.15], [-10.04, 1.73, 28.65], [-13.13, 1.8, 27.84], [-11.6, 5.99, 27.51], [-10.8, 2.88, 26.49], [-9.27, 0.74, 26.22], [-12.33, 0.73, 25.25], [-10.76, 4.99, 24.85], [-10.02, 1.83, 23.97], [-12.38, 2.89, 23.7], [-11.73, 5.72, 22.49], [-13.78, 0.9, 22.4], [-7.98, 1.78, 19.91], [-11.09, 1.65, 21.48], [-9.94, 5.96, 20.4], [-14.12, 5.27, 31.09], [-13.94, 2.64, 30.44], [-0.69, 3.82, 30.04], [-15.46, 0.72, 29.15], [-13.93, 4.89, 28.65], [-1.46, 4.96, 27.84], [-15.49, 2.83, 27.51], [-14.69, 6.04, 26.49], [-13.16, 3.9, 26.22], [-0.62, 3.96, 25.2], [-14.68, 1.82, 24.9], [-13.95, 5.04, 23.95], [-0.65, 6.11, 23.28], [-15.33, 2.97, 22.6], [-2.13, 4.03, 22.43], [-12.89, 3.63, 21.16], [-15.3, 4.72, 20.56], [-14.69, 1.42, 20.08], [-2.46, 2.11, 31.09], [-2.27, 5.8, 30.44], [-4.58, 0.66, 30.04], [-3.8, 3.88, 29.15], [-2.26, 1.73, 28.65], [-5.35, 1.8, 27.84], [-3.82, 5.99, 27.51], [-3.02, 2.88, 26.49], [-1.49, 0.74, 26.22], [-4.52, 0.76, 25.25], [-2.94, 5.03, 24.91], [-2.1, 1.92, 23.99], [-4.48, 2.86, 23.61], [-3.69, 6.05, 22.66], [-5.98, 0.82, 22.57], [-1.58, 0.26, 20.26], [-3.38, 2.07, 21.03], [-3.4, 4.75, 20.2]], "relaxed_positions_A": [[-12.45, 0.0, 7.31], [-12.44, 3.16, 8.58], [-10.89, 0.0, 8.4], [-10.88, 1.96, 8.44], [-10.88, 4.36, 8.44], [-12.44, 0.0, 9.69], [-12.44, 3.16, 10.45], [-12.44, 0.0, 11.63], [-10.89, 3.16, 11.66], [-10.88, 5.1, 11.65], [-10.88, 1.22, 11.65], [-12.44, 3.16, 12.88], [-12.44, 0.0, 13.58], [-12.44, 3.15, 14.81], [-10.88, 0.01, 14.8], [-10.88, 1.94, 14.79], [-10.89, 4.39, 14.82], [-12.45, 0.02, 16.0], [-12.42, 3.08, 16.73], [-12.42, 6.2, 17.87], [-10.88, 3.07, 17.95], [-10.91, 4.98, 17.83], [-10.93, 1.15, 18.02], [-12.42, 3.32, 19.35], [-9.34, 0.0, 7.31], [-9.33, 3.16, 8.58], [-7.78, 0.0, 8.4], [-7.77, 1.96, 8.44], [-7.77, 4.36, 8.44], [-9.33, 0.0, 9.69], [-9.33, 3.16, 10.45], [-9.33, 0.0, 11.63], [-7.78, 3.16, 11.66], [-7.77, 5.1, 11.65], [-7.77, 1.22, 11.65], [-9.33, 3.16, 12.88], [-9.33, 0.0, 13.58], [-9.33, 3.17, 14.8], [-7.78, 0.02, 14.81], [-7.78, 1.94, 14.77], [-7.78, 4.4, 14.83], [-9.33, 0.03, 16.02], [-9.34, 3.08, 16.73], [-9.38, 6.22, 18.01], [-7.77, 3.16, 17.89], [-7.81, 5.05, 17.97], [-7.79, 1.15, 18.11], [-9.28, 2.97, 19.35], [-6.22, 0.0, 7.31], [-6.22, 3.16, 8.58], [-4.67, 0.0, 8.4], [-4.66, 1.96, 8.44], [-4.66, 4.36, 8.44], [-6.22, 0.0, 9.69], [-6.22, 3.16, 10.45], [-6.22, 0.0, 11.63], [-4.67, 3.16, 11.66], [-4.66, 5.1, 11.65], [-4.66, 1.22, 11.65], [-6.22, 3.16, 12.88], [-6.22, 0.0, 13.58], [-6.22, 3.16, 14.79], [-4.66, 6.32, 14.82], [-4.67, 1.93, 14.78], [-4.66, 4.38, 14.83], [-6.22, 6.34, 16.0], [-6.25, 3.05, 16.69], [-6.22, 6.17, 17.96], [-4.71, 2.98, 17.88], [-4.73, 4.9, 17.82], [-4.64, 1.08, 18.04], [-6.34, 2.99, 19.57], [-3.11, 0.0, 7.31], [-3.11, 3.16, 8.58], [-1.56, 0.0, 8.4], [-1.55, 1.96, 8.44], [-1.55, 4.36, 8.44], [-3.11, 0.0, 9.69], [-3.11, 3.16, 10.45], [-3.11, 0.0, 11.63], [-1.56, 3.16, 11.66], [-1.55, 5.1, 11.65], [-1.55, 1.22, 11.65], [-3.11, 3.16, 12.88], [-3.11, 0.0, 13.58], [-3.11, 3.14, 14.81], [-1.55, 6.31, 14.86], [-1.55, 1.91, 14.8], [-1.55, 4.38, 14.85], [-3.09, 0.0, 16.07], [-3.11, 2.98, 16.73], [-3.15, 6.1, 18.09], [-1.55, 2.97, 17.94], [-1.56, 4.87, 17.93], [-1.62, 1.04, 18.59], [-3.16, 3.11, 19.2], [-0.0, 0.0, 7.31], [-15.55, 3.16, 8.58], [-14.0, 0.0, 8.4], [-14.0, 1.96, 8.44], [-13.99, 4.36, 8.44], [-15.55, 0.0, 9.69], [-0.0, 3.16, 10.45], [-15.55, 0.0, 11.63], [-14.0, 3.16, 11.66], [-13.99, 5.1, 11.65], [-13.99, 1.22, 11.65], [0.0, 3.16, 12.88], [0.0, 0.0, 13.58], [-15.55, 3.14, 14.81], [-14.02, -0.0, 14.84], [-13.99, 1.92, 14.8], [-14.0, 4.38, 14.85], [-0.02, 0.01, 16.14], [-15.53, 2.97, 16.75], [-15.57, 6.09, 18.21], [-13.96, 3.13, 17.91], [-13.96, 5.0, 17.9], [-13.96, 1.14, 18.36], [-15.5, 3.0, 19.35], [-6.29, 5.31, 31.1], [-6.11, 2.68, 30.46], [-8.42, 3.86, 30.06], [-7.64, 0.76, 29.16], [-6.1, 4.93, 28.66], [-9.19, 5.0, 27.86], [-7.66, 2.87, 27.53], [-6.86, 6.08, 26.51], [-5.33, 3.94, 26.23], [-8.39, 3.93, 25.24], [-6.85, 1.86, 24.94], [-6.03, 4.97, 23.98], [-8.35, 6.1, 23.74], [-7.6, 2.93, 22.69], [-9.93, 3.94, 22.35], [-5.6, 3.72, 21.21], [-7.82, 5.48, 21.4], [-5.72, 6.21, 20.31], [-10.18, 2.15, 31.1], [-10.0, 5.84, 30.46], [-12.31, 0.7, 30.06], [-11.52, 3.92, 29.16], [-9.99, 1.77, 28.66], [-13.08, 1.84, 27.86], [-11.55, 6.03, 27.53], [-10.75, 2.92, 26.51], [-9.22, 0.78, 26.23], [-12.3, 0.81, 25.26], [-10.72, 5.06, 24.86], [-9.97, 1.84, 23.96], [-12.32, 2.96, 23.69], [-11.72, 5.76, 22.45], [-13.72, 0.97, 22.45], [-7.95, 1.82, 19.92], [-11.02, 1.69, 21.45], [-9.97, 5.93, 20.38], [-14.07, 5.31, 31.1], [-13.89, 2.68, 30.46], [-0.64, 3.86, 30.06], [-15.41, 0.76, 29.16], [-13.88, 4.93, 28.66], [-1.41, 5.0, 27.86], [-15.44, 2.87, 27.53], [-14.64, 6.08, 26.51], [-13.11, 3.94, 26.23], [-0.59, 4.0, 25.18], [-14.66, 1.88, 24.91], [-13.88, 5.1, 24.0], [-0.61, 6.11, 23.27], [-15.32, 3.01, 22.58], [-2.13, 4.02, 22.41], [-12.81, 3.66, 21.1], [-15.35, 4.62, 20.51], [-14.63, 1.38, 20.11], [-2.41, 2.15, 31.1], [-2.22, 5.84, 30.46], [-4.53, 0.7, 30.06], [-3.75, 3.92, 29.16], [-2.22, 1.77, 28.66], [-5.3, 1.84, 27.86], [-3.77, 6.03, 27.53], [-2.97, 2.92, 26.51], [-1.45, 0.78, 26.23], [-4.47, 0.82, 25.24], [-2.92, 5.05, 24.92], [-2.09, 1.91, 23.98], [-4.44, 2.93, 23.61], [-3.66, 6.09, 22.68], [-5.93, 0.88, 22.58], [-1.56, 0.31, 20.46], [-3.52, 1.99, 21.03], [-3.37, 4.76, 20.17]], "largest_force_eV_per_A": 0.077}, "notes_on_the_results": {"warnings": ["The joined cell has rearranged, moving an atom of Ge in TiGe₂ by 2.3 Å, and another search could end elsewhere.", "The crystals have begun to react or mix, and the values include that. These atoms have lost at least half of their shortest bonds to their own crystal, and are bonded to the other: 1 Ti of TiGe₂ (from Ge to O)."]}, "run_times": ["structure search with the learned potential PET-MAD and D3 (192 atoms): 638 s on 16 vCPUs (AMD EPYC).", "r²SCAN+rVV10 relaxation of a slab in our DFT code, 3 runs (72 to 192 atoms): 136 to 3,130 s each on 16 vCPUs (Intel Xeon).", "r²SCAN+rVV10 single point of a slab in our DFT code (192 atoms): 236 s on 60 vCPUs (AMD EPYC).", "r²SCAN+rVV10 single point of a slab in our DFT code, 2 runs (72 to 120 atoms): 44 to 179 s each on 16 vCPUs (Intel Xeon)."]}